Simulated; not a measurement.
{"material": "amorphous SiO₂/largely crystalline HfO₂ with an oxide layer of 50% Ce and 50% W", "family": "dipole layers between amorphous silica and largely crystalline hafnia", "design": {"dopant": "Ce", "codopant": "W", "share": 50}, "added_cations_1e14_per_cm2": {"Ce": 3.63, "W": 3.63}, "method": "Learned potentials made this structure. NEP89 quenched the two films, and PET-MAD relaxed them, and then, with every mass set to 25 u, melted the middle of the stack at 5000 K, held it at 3200 K for 4.5 ps, cooled it to 1400 K in 9 ps and then to 100 K, and relaxed it. r²SCAN at 500 eV (PAW, Γ point, dipole correction) then relaxed it for up to 12 steps, towards 0.12 eV/Å. Atoms tagged 0 stayed where the potentials put them, and those tagged 2 moved as one body. The undoped stacks' and crystalline oxides' values were calculated beforehand in the DFT code, with the same PAW files. A threshold shift is the vacuum step of a blank, which is the same stack with a layer of HfO₂, less this stack's.", "check_against_measurements": "This method missed its check: for six elements, differences between mean shifts were 0.32 V off, where 0.25 was allowed and predicting no change gives 0.44. That supports a large change's direction, and not its size. The other quantities are unchecked. No measured shift was compared for Ce. No measured shift was compared for W.", "limits": "There is no silicon channel, gate metal or fixed charge, and the layer was put at the interface by hand. The potentials have no explicit long-range electrostatics. PET-MAD's energies favour large dipoles more than r²SCAN's do, so it probably exaggerates differences between layers. The slab's free faces can set its gap. The melt's height is fixed by an assumed volume for each oxide, which the added thickness mostly repeats.", "note": "This is one small glass. Its step scatters from glass to glass by 0.6 to 1.2 V, depending on the layer, so only the mean of many is a prediction. A state's shares are as the DFT code divides it among the atoms, and another division would give other shares.", "zero_of_the_shifts": "The blank only adds HfO₂ to HfO₂, which should shift nothing, yet its vacuum step lies 0.26 ± 0.05 V from that of the stack with no layer, for an unknown cause. So the zero of these shifts is unsure by about that much, and those from the blank were mostly more negative than the measured ones.", "threshold_shift_of_all_cells_V": {"mean": -0.465, "standard_error": 0.059, "cells": 124, "mean_from_the_stack_with_no_layer": -0.196}, "left_out_of_the_mean_because": "the gap was under 0.2 eV", "r2SCAN": {"vacuum_step_hafnia_less_silica_eV": 0.246, "slab_gap_eV": 0.059, "highest_filled_state_shares": {"O": 0.96, "Si": 0.0, "Hf": 0.04, "W": 0.0, "Ce": 0.0}, "lowest_empty_state_shares": {"O": 0.05, "Si": 0.0, "Hf": 0.0, "W": 0.0, "Ce": 0.95}, "threshold_shift_V": -1.668, "largest_force_left_eV_per_angstrom": 0.117, "dopants": {"Ce": {"effective_coordination_number": 5.38, "oxygen_bond_angstrom": 2.242, "share_of_its_oxygens_on_Si": 0.38, "share_of_its_oxygens_on_Hf": 0.57}, "W": {"effective_coordination_number": 4.07, "oxygen_bond_angstrom": 1.791, "share_of_its_oxygens_on_Si": 0.12, "share_of_its_oxygens_on_Hf": 0.65}}, "Si_O_Si_bridges": 39, "oxygens_on_one_Si": 18, "O_O_bonds": 0}, "structure_from_the_learned_potentials": {"cell_angstrom": [10.5, 10.5, 30.0], "elements": "O O Si O O O O O O Si Si O Si Si Si O O O Si O O O Si O O O Si Si O O Si O O O Si O Si O O Si O O O O O Si O Si O Si Si O O Si Si Si O O O O O Si O O O O Si Si O O O O Hf Hf O Hf O O Hf O Hf O O Hf Hf O Hf O Hf O O O O O O Hf O O O O O Hf O Hf O O Hf Hf O O Hf O O O O O O O O O Hf O O O O Hf O O Hf Hf Hf O O Hf O Hf Hf O O O O O Hf O O O O W O Ce O W O O O Ce O O O O O O O O O O Ce W Ce W O O", "tags": "1000010001111101010001000001111010010001110111011001110010010001001010101112121211112221212222111111221111212121222121221211221211112222222211221111111111111111111111111111", "positions_angstrom": [[5.51, 4.574, 10.067], [2.27, 1.735, 8.265], [4.449, 5.534, 6.068], [8.019, 7.15, 5.075], [8.524, 3.012, 6.299], [1.069, 5.237, 14.915], [5.318, 6.712, 5.327], [0.569, 9.319, 8.515], [6.514, 10.289, 7.565], [3.193, 0.826, 9.357], [2.372, 7.758, 11.732], [5.682, 8.469, 9.441], [7.365, 2.142, 16.3], [1.004, 4.244, 18.401], [6.81, 8.898, 8.383], [6.802, 0.27, 21.171], [5.598, 1.404, 5.702], [8.32, 9.036, 9.008], [6.651, 0.181, 5.967], [6.735, 7.722, 7.273], [9.37, 0.597, 7.719], [5.541, 1.766, 12.075], [8.494, 4.187, 7.412], [1.124, 5.967, 8.19], [9.398, 8.479, 6.766], [2.342, 7.92, 7.044], [1.857, 1.486, 6.677], [9.4, 4.138, 9.967], [4.834, 0.968, 9.733], [2.672, 4.559, 10.088], [8.764, 1.42, 11.46], [7.057, 4.287, 8.112], [6.658, 4.284, 12.315], [2.818, 5.676, 5.973], [5.484, 4.293, 8.457], [1.548, 6.797, 12.849], [4.62, 2.615, 6.2], [8.17, 0.663, 5.53], [8.886, 5.684, 6.996], [5.473, 8.17, 11.025], [2.566, 3.843, 18.192], [6.39, 6.833, 11.317], [1.88, 10.378, 6.445], [3.993, 7.804, 11.558], [9.428, 2.894, 10.99], [1.577, 5.658, 9.707], [4.791, 5.529, 7.663], [1.622, 6.693, 14.5], [0.075, 2.754, 14.203], [1.972, 9.331, 7.679], [1.638, 6.504, 6.724], [7.745, 3.401, 15.264], [0.064, 3.552, 17.247], [6.723, 5.262, 11.062], [9.27, 1.555, 6.395], [6.573, 7.714, 5.653], [1.833, 7.123, 10.348], [0.367, 1.914, 6.118], [4.869, 4.063, 5.468], [7.487, 0.984, 10.497], [4.868, 2.918, 7.802], [9.285, 6.987, 6.113], [3.149, 9.836, 8.671], [8.143, 5.112, 10.289], [9.59, 3.572, 8.44], [6.321, 9.27, 5.18], [5.926, 0.664, 10.94], [9.541, 9.507, 8.022], [2.568, 1.207, 10.791], [3.066, 2.214, 5.88], [0.17, 5.07, 10.386], [0.346, 6.641, 5.722], [4.807, 4.261, 20.835], [8.129, 4.421, 20.808], [10.13, 0.462, 21.295], [3.068, 0.748, 23.388], [6.509, 7.654, 17.274], [8.317, 9.84, 22.909], [1.299, 9.893, 20.741], [6.566, 7.435, 24.922], [2.522, 2.224, 19.926], [6.566, 1.151, 15.275], [8.549, 2.811, 19.632], [4.503, 3.646, 17.551], [10.067, 5.996, 23.399], [3.063, 4.622, 24.873], [8.321, 3.331, 24.495], [5.919, 6.392, 14.216], [4.819, 8.583, 24.493], [5.025, 8.038, 19.636], [1.319, 7.112, 23.107], [4.816, 1.867, 23.102], [4.818, 7.114, 23.104], [3.065, 9.872, 24.856], [9.756, 5.697, 21.193], [6.537, 6.731, 19.035], [6.388, 2.808, 17.416], [8.641, 0.231, 19.15], [6.203, 0.007, 17.904], [7.928, 7.963, 19.883], [10.066, 7.434, 24.922], [3.068, 5.995, 23.399], [3.068, 3.457, 21.256], [6.62, 2.683, 13.592], [3.684, 5.285, 12.712], [1.139, 0.697, 19.088], [6.567, 5.998, 23.396], [8.541, 9.654, 20.831], [10.071, 2.182, 24.916], [0.66, 3.206, 19.634], [8.318, 8.586, 24.494], [9.355, 4.962, 13.564], [8.322, 4.59, 22.916], [1.322, 1.866, 23.097], [1.313, 9.838, 22.909], [4.483, 2.473, 19.315], [6.57, 9.878, 24.865], [2.82, 0.703, 21.163], [4.823, 9.839, 22.91], [10.072, 4.624, 24.873], [6.366, 9.396, 16.401], [3.068, 2.178, 24.922], [5.17, 5.086, 18.917], [8.219, 5.546, 19.042], [4.813, 4.588, 22.916], [4.817, 3.331, 24.497], [8.252, 8.895, 15.483], [6.568, 4.625, 24.867], [9.785, 6.851, 19.598], [9.885, 1.735, 18.633], [9.729, 4.003, 15.407], [3.178, 6.882, 14.826], [8.316, 7.115, 23.105], [10.069, 0.747, 23.389], [6.567, 2.184, 24.918], [1.318, 8.582, 24.494], [6.567, 0.749, 23.39], [3.07, 7.432, 24.925], [10.067, 9.876, 24.864], [8.319, 1.866, 23.102], [9.018, 6.067, 16.036], [10.313, 8.455, 20.695], [1.32, 3.331, 24.495], [1.318, 4.587, 22.914], [1.898, 9.229, 12.151], [3.018, 8.684, 21.598], [4.866, 3.618, 14.144], [3.432, 0.542, 15.361], [0.7, 5.785, 18.611], [1.391, 0.695, 12.673], [1.727, 0.147, 15.238], [4.494, 5.484, 14.412], [4.44, 5.084, 16.215], [4.461, 9.58, 15.739], [6.508, 5.742, 21.138], [0.516, 4.366, 12.723], [9.819, 8.128, 17.736], [2.087, 2.912, 12.618], [3.727, 1.949, 16.443], [2.1, 8.276, 19.23], [3.664, 0.951, 13.675], [0.585, 7.838, 15.124], [3.347, 6.004, 21.011], [8.159, 1.693, 12.906], [6.462, 3.153, 21.019], [8.781, 1.666, 16.884], [6.606, 1.459, 19.486], [3.405, 7.656, 20.275], [3.859, 3.414, 11.634], [9.495, 7.745, 16.07], [5.865, 9.657, 11.61], [10.046, 0.464, 11.569]]}, "structure_after_r2SCAN": {"cell_angstrom": [10.5, 10.5, 30.0], "elements": "O O Si O O O O O O Si Si O Si Si Si O O O Si O O O Si O O O Si Si O O Si O O O Si O Si O O Si O O O O O Si O Si O Si Si O O Si Si Si O O O O O Si O O O O Si Si O O O O Hf Hf O Hf O O Hf O Hf O O Hf Hf O Hf O Hf O O O O O O Hf O O O O O Hf O Hf O O Hf Hf O O Hf O O O O O O O O O Hf O O O O Hf O O Hf Hf Hf O O Hf O Hf Hf O O O O O Hf O O O O W O Ce O W O O O Ce O O O O O O O O O O Ce W Ce W O O", "tags": "1000010001111101010001000001111010010001110111011001110010010001001010101112121211112221212222111111221111212121222121221211221211112222222211221111111111111111111111111111", "positions_angstrom": [[5.511, 4.532, 10.078], [2.27, 1.735, 8.265], [4.449, 5.534, 6.068], [8.019, 7.15, 5.075], [8.524, 3.012, 6.299], [0.725, 5.689, 15.091], [5.318, 6.712, 5.327], [0.569, 9.319, 8.515], [6.514, 10.289, 7.565], [3.204, 0.838, 9.341], [2.264, 7.853, 11.743], [5.668, 8.516, 9.45], [6.906, 2.484, 16.435], [0.45, 4.538, 18.518], [6.81, 8.898, 8.383], [6.209, 0.575, 21.343], [5.598, 1.404, 5.702], [8.321, 9.033, 9.004], [6.651, 0.181, 5.967], [6.735, 7.722, 7.273], [9.37, 0.597, 7.719], [5.426, 1.843, 12.081], [8.494, 4.187, 7.412], [1.124, 5.967, 8.19], [9.398, 8.479, 6.766], [2.342, 7.92, 7.044], [1.857, 1.486, 6.677], [9.365, 4.114, 9.98], [4.821, 0.95, 9.709], [2.731, 4.613, 10.034], [8.6, 1.455, 11.528], [7.057, 4.287, 8.112], [6.725, 4.364, 12.337], [2.818, 5.676, 5.973], [5.484, 4.293, 8.457], [1.299, 7.251, 12.991], [4.62, 2.615, 6.2], [8.17, 0.663, 5.53], [8.886, 5.684, 6.996], [5.38, 8.172, 11.022], [2.01, 4.189, 18.203], [6.32, 6.844, 11.26], [1.88, 10.378, 6.445], [3.898, 7.734, 11.55], [9.243, 2.877, 10.984], [1.542, 5.632, 9.718], [4.791, 5.529, 7.663], [1.349, 7.101, 14.643], [-0.129, 3.263, 14.407], [1.972, 9.331, 7.679], [1.638, 6.504, 6.724], [7.451, 3.662, 15.36], [-0.533, 3.928, 17.358], [6.711, 5.276, 11.041], [9.27, 1.555, 6.395], [6.573, 7.714, 5.653], [1.678, 7.065, 10.46], [0.367, 1.914, 6.118], [4.869, 4.063, 5.468], [7.363, 0.95, 10.577], [4.868, 2.918, 7.802], [9.285, 6.987, 6.113], [3.149, 9.836, 8.671], [8.149, 5.16, 10.265], [9.59, 3.572, 8.44], [6.321, 9.27, 5.18], [5.8, 0.683, 11.0], [9.541, 9.507, 8.022], [2.594, 1.315, 10.757], [3.066, 2.214, 5.88], [0.187, 4.96, 10.406], [0.346, 6.641, 5.722], [4.211, 4.621, 21.066], [7.53, 4.7, 21.03], [9.522, 0.75, 21.496], [2.447, 1.047, 23.605], [5.951, 7.919, 17.444], [7.697, 10.139, 23.126], [0.691, 10.158, 20.976], [5.946, 7.734, 25.139], [1.976, 2.428, 20.047], [6.15, 1.521, 15.334], [8.004, 3.096, 19.87], [3.966, 3.928, 17.738], [9.446, 6.295, 23.616], [2.443, 4.921, 25.09], [7.7, 3.63, 24.712], [5.474, 6.515, 14.003], [4.198, 8.882, 24.71], [4.474, 8.314, 19.893], [0.698, 7.411, 23.324], [4.195, 2.166, 23.319], [4.197, 7.413, 23.321], [2.445, 10.171, 25.073], [9.157, 5.97, 21.404], [5.971, 7.029, 19.242], [5.879, 3.138, 17.506], [8.047, 0.496, 19.38], [5.659, 0.272, 18.002], [7.362, 8.258, 20.042], [9.445, 7.733, 25.139], [2.447, 6.294, 23.616], [2.525, 3.713, 21.334], [6.487, 2.815, 13.612], [2.909, 5.25, 12.89], [0.55, 0.926, 19.283], [5.946, 6.297, 23.613], [7.94, 9.932, 21.065], [9.451, 2.48, 25.133], [0.154, 3.46, 19.724], [7.697, 8.885, 24.711], [9.124, 5.364, 13.59], [7.702, 4.889, 23.133], [0.701, 2.165, 23.314], [0.692, 10.136, 23.126], [3.867, 2.569, 19.284], [5.949, 10.177, 25.082], [2.199, 0.996, 21.372], [4.202, 10.138, 23.127], [9.452, 4.923, 25.09], [5.973, 9.643, 16.564], [2.447, 2.477, 25.139], [4.575, 5.364, 19.074], [7.629, 5.822, 19.26], [4.192, 4.887, 23.134], [4.196, 3.63, 24.714], [7.929, 9.281, 15.744], [5.947, 4.924, 25.084], [9.21, 7.115, 19.822], [9.305, 1.986, 18.87], [9.349, 4.501, 15.49], [2.935, 7.111, 14.91], [7.695, 7.414, 23.322], [9.449, 1.046, 23.606], [5.947, 2.483, 25.135], [0.697, 8.88, 24.71], [5.947, 1.048, 23.607], [2.449, 7.731, 25.142], [9.446, 10.175, 25.081], [7.698, 2.165, 23.319], [8.669, 6.517, 16.13], [9.715, 8.726, 20.922], [0.7, 3.629, 24.712], [0.697, 4.885, 23.131], [1.948, 9.418, 11.873], [2.405, 8.968, 21.84], [4.65, 3.824, 13.851], [3.188, 0.903, 15.252], [0.134, 6.064, 18.832], [1.241, 0.775, 12.538], [1.518, 0.386, 15.018], [4.09, 5.603, 14.386], [4.183, 5.109, 16.12], [4.186, 9.927, 15.621], [5.912, 6.051, 21.338], [0.365, 4.704, 12.905], [9.463, 8.437, 17.953], [1.575, 2.958, 12.31], [3.286, 2.267, 16.39], [1.552, 8.584, 19.438], [3.4, 1.402, 13.562], [0.357, 8.256, 15.32], [2.727, 6.298, 21.207], [8.032, 1.762, 12.993], [5.822, 3.459, 21.126], [8.19, 1.859, 17.154], [6.046, 1.735, 19.627], [2.829, 7.963, 20.507], [3.571, 3.413, 11.734], [9.233, 8.163, 16.256], [5.681, 9.668, 11.656], [9.858, 0.455, 11.601]]}, "run_times": ["melt and quench of 2 cells with the learned potential PET-MAD, 64 runs (172 atoms): 3,196 to 5,453 s each on 4 vCPUs (AMD EPYC).", "r²SCAN relaxation, 128 runs (172 atoms): 432 to 8,788 s each on 16 vCPUs (AMD EPYC, Intel Xeon).", "HSE06 single point, 4 runs (172 atoms): 599 to 1,943 s each on 16 vCPUs (AMD EPYC, Intel Xeon)."]}